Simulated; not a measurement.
{"formula": "ZnSnO3", "space_group": "R3c", "property": "Raman spectrum", "method": {"name": "harmonic modes at Γ, from force constants, Born charges and Raman tensors by perturbation theory in r²SCAN, with Placzek's formula for a powder's areas at 532 nm and 300 K, off resonance", "program": "Our DFT code, with our own scripts for the modes, their symmetries and their areas", "known_error": "In our tests on 40 insulators, half of 110 measured Raman lines were met within 1.4%, and nine in ten within 7%; the line of largest area was the one that is measured strongest in 8 of 10 crystals (whose spectra we took from memory), and no efficiency was set against a measured one."}, "notes": ["Strongest means of largest area. Widths aren't calculated, and a narrow line may stand taller.", "Only a few kinds of bond are examined in naming a mode's motion, so it may also stretch others.", "Polar modes are given at their transverse frequencies, with only the Raman area that is scattered within about 15 cm⁻¹ of those. Their longitudinal and oblique waves scatter at other frequencies, and are left out of the lines, the total and the shares.", "The values leave out spin–orbit coupling.", "The remaining notes are on the crystal's structure and ground state.", "The gap of an oxide of Zn, Cd, In or tetravalent Sn in r²SCAN is often half the real one."], "caution": "Some of these results are doubtful; see the notes after them.", "values": {"lines_allowed_by_symmetry": 13, "strongest_line_cm-1": 470, "strongest_line_percent_of_area": 40, "strongest_line_efficiency_1e-9_per_cm_per_sr": 75, "total_efficiency_1e-9_per_cm_per_sr": 190, "lines": [{"frequency_cm-1": 131, "symmetry": "A1", "area_percent_of_strongest": 4, "kinetic_energy_and_motion": "Zn 70%, O 16%; stretches Zn–O"}, {"frequency_cm-1": 153, "symmetry": "E", "area_percent_of_strongest": 39, "kinetic_energy_and_motion": "Zn 56%, O 39%; stretches Zn–O"}, {"frequency_cm-1": 195, "symmetry": "E", "area_percent_of_strongest": 2, "kinetic_energy_and_motion": "Zn 61%, Sn 33%"}, {"frequency_cm-1": 223, "symmetry": "E", "area_percent_of_strongest": 23, "kinetic_energy_and_motion": "O 45%, Sn 44%"}, {"frequency_cm-1": 238, "symmetry": "A1", "area_percent_of_strongest": 17, "kinetic_energy_and_motion": "O 68%, Sn 30%"}, {"frequency_cm-1": 256, "symmetry": "E", "area_percent_of_strongest": 7, "kinetic_energy_and_motion": "O 58%, Sn 32%"}, {"frequency_cm-1": 297, "symmetry": "E", "area_percent_of_strongest": 9, "kinetic_energy_and_motion": "O 54%, Zn 24%, Sn 22%"}, {"frequency_cm-1": 415, "symmetry": "E", "area_percent_of_strongest": 10, "kinetic_energy_and_motion": "O 86%; stretches Zn–O and Sn–O"}, {"frequency_cm-1": 470, "symmetry": "A1", "area_percent_of_strongest": 100, "kinetic_energy_and_motion": "O 100%; stretches Zn–O"}, {"frequency_cm-1": 483, "symmetry": "E", "area_percent_of_strongest": 33, "kinetic_energy_and_motion": "O 97%; stretches Zn–O and Sn–O"}, {"frequency_cm-1": 526, "symmetry": "E", "area_percent_of_strongest": 1, "kinetic_energy_and_motion": "O 97%; stretches Sn–O"}, {"frequency_cm-1": 591, "symmetry": "A1", "area_percent_of_strongest": 3, "kinetic_energy_and_motion": "O 95%; stretches Sn–O"}, {"frequency_cm-1": 649, "symmetry": "E", "area_percent_of_strongest": 5, "kinetic_energy_and_motion": "O 96%; stretches Sn–O"}], "optical_modes_by_where_symmetry_allows_them": {"Raman and infrared": "4A1 + 9E", "neither Raman nor infrared": "5A2"}, "mean_electronic_permittivity": 4.32}, "structure": {"cell": {"a": 5.27, "c": 14.02}, "sites": [["Zn", "6a", 0, 0, 0], ["Sn", "6a", 0, 0, 0.2179], ["O", "18b", 0.0358, 0.3569, 0.2876]], "relaxed_in": "r²SCAN", "starting_structure": "a calculated one from the Materials Project"}, "ground_state": {"method": "r²SCAN", "program": "our DFT code", "energy_above_hull_meV_per_atom": 32, "magnetic_order": "none"}, "notes_on_the_results": {"notes": ["In the vibration at 470 cm⁻¹, with the largest move of an atom taken as 0.1 Å, the first-order changes of length include −0.04 to +0.10 Å for Zn–O (1.99 to 2.33 Å long, and changing most at 1.99) and −0.04 to −0.03 Å for Sn–O (2.04 to 2.10 Å long).", "With a least direct gap of only 2.00 eV in r²SCAN, the Raman strengths are rough, and in our test a gap of 1.2 eV gave ZnO the wrong strongest line. They grow fast as a gap narrows, so any error in the gap shows in them, and a laser of 2.33 eV that is near the real gap, or above it, gives other strengths, by resonance.", "A separate calculation of its harmonic spectrum, by frozen waves, found no imaginary mode at its own wavevectors.", "The remaining notes are on the crystal's structure and ground state.", "Only estimates put some other structures of this formula higher, so one may still be lower. They rest partly on a stored DFT result in VASP's r²SCAN+rVV10, shifted by a fit to the scale of our DFT code's r²SCAN, and partly on a structure that a learned potential relaxed, and DFT didn't."]}, "run_times": {"this_property": ["Our DFT code, r²SCAN DFPT Γ-point phonons, permittivity and Born charges with their ground state (10 atoms, 5×5×5 k-mesh, further k-points of its own for the field's response): 28 s on 16 vCPUs (AMD EPYC).", "Our DFT code, r²SCAN DFPT Raman tensors and χ⁽²⁾ with their ground state (10 atoms, 5×5×5 k-mesh, 7×7×7 k-mesh for the density and further k-points of its own for the field's response): 2.1 min on 16 vCPUs (AMD EPYC).", "Together these used 41 vCPU-minutes."]}}